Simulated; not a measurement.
{"formula": "CaY2Mg", "space_group": "P4/mmm", "property": "relaxed structure and formation energy", "method": {"name": "r²SCAN", "program": "dft", "known_error": "On alloys and other crystals with few anions or none in our tests, it missed measured formation enthalpies by 0.05 eV per atom and volumes by 1.5% on average. Its competing phases and elements may have used any of our builds. Put on one zero, their energies agreed within 0.13 meV per atom in nine of ten, but about one magnetic run in fifty ended in another state."}, "notes": ["A learned potential took the relaxation's first steps, and DFT finished it. No distortion of lower symmetry was looked for, except any that an order of spins or orbitals brings, so the crystal may be unstable against one.", "The hull is built from a list of measured and predicted phases of these elements, in the same method. Most of those were relaxed by a learned potential and then loosely by DFT, which in a few left the potential's cell as it was.", "In our tests the cohesive energies of 22 transition metals missed by 0.4 eV per atom on average, and a compound carries its elements' errors in proportion.", "The states at the Fermi level are averaged over about 0.1 eV.", "The formation energy is relative to fcc Ca, hcp Y (ferromagnetic in r²SCAN, unlike the real metal; the moments lower that metal by about 40 meV per Y atom) and hcp Mg.", "Our list of phases has no other structure of this formula, so none was compared."], "values": {"formation_energy_eV_per_atom": 0.019, "energy_above_hull_meV_per_atom": 75, "cohesive_energy_eV_per_atom": 2.99, "band_gap_eV": 0.0, "states_at_fermi_level_per_eV_per_atom": 0.83, "unenhanced_sommerfeld_coefficient_mJ_per_K2_per_mol_of_atoms": 1.95, "density_g_per_cm3": 3.07, "volume_Å3_per_atom": 32.76, "magnetic_order": "none", "dimensions_of_bonding": 3, "is_polar": false, "nearest_neighbours_Å": {"Y–Mg": 3.24, "Ca–Ca": 3.79}, "neighbours": {"Ca": "4 Ca at 3.79 Å and 8 Y at 3.83 Å [cuboctahedron]", "Y": "4 Mg at 3.24 Å, 5 Y (1 at 3.66 and 4 at 3.79 Å) and 4 Ca at 3.83 Å", "Mg": "8 Y at 3.24 Å [cube]"}, "shortest_distances_of_other_pairs_Å": {"Mg–Mg": 3.79}, "lowest_mixture_of_other_formulas": [{"formula": "YMg", "space_group": "Pm-3m", "share_of_atoms": 0.5, "formation_energy_eV_per_atom": -0.112, "structure_is_from": "the Materials Project"}, {"formula": "Ca", "share_of_atoms": 0.25}, {"formula": "Y", "share_of_atoms": 0.25}], "energy_above_that_mixture_meV_per_atom": 75}, "structure": {"cell": {"a": 3.79, "c": 9.121}, "sites": [["Ca", "1a", 0, 0, 0], ["Y", "2h", 0.5, 0.5, 0.2995], ["Mg", "1b", 0, 0, 0.5]], "relaxed_in": "r²SCAN", "before_relaxation": {"source": "a calculated one from the Alexandria database", "space_group": "P4/mmm", "cell": {"a": 3.778, "c": 9.021}, "sites": [["Ca", "1a", 0, 0, 0], ["Y", "2h", 0.5, 0.5, 0.2979], ["Mg", "1b", 0, 0, 0.5]]}}, "notes_on_the_results": {"notes": ["No lower state came from starting with parallel or opposed spins. The first, coarse run had moments, which died in the relaxation."]}, "run_times": {"relaxation_and_ground_state": ["The learned potential PET-MAD, first guess at the structure, which DFT may not use (4 atoms): 8 s on 4 vCPUs (AMD EPYC).", "r²SCAN single point, 15 runs: from 8 s (4 atoms, 256 k-points, light settings) to 27 s (8 atoms, 128 k-points, spin-polarised, light settings) on 4 vCPUs (Intel Xeon), summing to 4.4 min.", "r²SCAN relaxation, 2 runs (4 atoms, 294 k-points, spin-polarised, 5 steps): 25 to 30 s each on 4 vCPUs (Intel Xeon).", "r²SCAN relaxation (4 atoms, 1,620 k-points, 4 steps): 9 s on 16 vCPUs (Intel Xeon).", "r²SCAN single point with band energies (4 atoms, 384 k-points, bands at 160 k-points): 11 s on 4 vCPUs (Intel Xeon).", "Together these used 25 vCPU-minutes."]}}